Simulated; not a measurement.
{"formula": "Rb4BeSb2", "space_group": "R-3m", "property": "Bader charges", "method": {"name": "r²SCAN+rVV10, with Bader's analysis of the density", "program": "our DFT code", "known_error": "In our tests on over 100 crystals, our DFT code's and VASP's mean charges of an element differed by 0.01 e in the median, and by about 0.3 e at most, in perchlorates, where our DFT code's match a calculation with all the electrons."}, "notes": ["A Bader charge is not an oxidation state: in a salt it's usually smaller, and in an alloy it also counts how the atoms share the space.", "Our own script averages the atoms' charges, and gives any maximum of the density on a bond between two like atoms of a non-metal or metalloid to those atoms.", "The values leave out spin–orbit coupling.", "The remaining notes are on the crystal's structure and ground state.", "The gap in r²SCAN+rVV10 is typically 20 to 30% too narrow, by our tests."], "structure": {"cell": {"a": 6.128, "c": 28.502}, "sites": [["Rb", "6c", 0, 0, 0.208], ["Rb", "6c", 0, 0, 0.3686], ["Be", "3a", 0, 0, 0], ["Sb", "6c", 0, 0, 0.0796]], "relaxed_in": "r²SCAN+rVV10", "starting_structure": "a calculated one from the Open Quantum Materials Database"}, "values": {"mean_charges_e": {"Rb": 0.73, "Be": 1.35, "Sb": -2.14}, "mean_basin_volumes_Å3": {"Rb": 34.3, "Be": 6.5, "Sb": 74.6}}, "ground_state": {"method": "r²SCAN+rVV10", "program": "our DFT code", "energy_above_hull_meV_per_atom": 0, "magnetic_order": "none"}, "notes_on_the_results": {"notes": ["The basins leave out 5% of the cell, where the density is under 0.001 electrons per bohr³."]}, "run_times": {"this_property": ["Our DFT code, r²SCAN+rVV10 single point with Bader charges (7 atoms, 196 k-points): 42 s on 4 vCPUs (Intel Xeon)."]}}